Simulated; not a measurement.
{"formula": "HfZrO4", "space_group": "P-1", "property": "spin–orbit splittings at the band edges", "method": {"name": "r²SCAN with spin–orbit coupling", "program": "dft", "known_error": "In our tests on 11 semiconductors with no atom heavier than tellurium, r²SCAN's split-off energies were typically 5% under the measured ones (in Carrier and Wei, arXiv:cond-mat/0403409), while its gaps are usually too narrow, and its spin splittings have had only one test against measurement (Sakano et al., arXiv:1205.3005)."}, "notes": ["The bands, and so the gap, were made self-consistent with spin–orbit coupling, with no atom moved.", "The crystal has an inversion, which with time reversal keeps every level twofold, so no band's spins are split.", "Coordinates of k are in the reciprocal axes of the conventional cell.", "The remaining notes are on the crystal's structure and ground state.", "The gap in r²SCAN is typically 20 to 30% too narrow, by our tests."], "values": {"r²SCAN_gap_without_the_coupling_eV": 4.31, "r²SCAN_gap_with_the_coupling_eV": 4.31, "valence_top_at": "Γ", "conduction_bottom_at": "zone-boundary point k = (0.5, 0, 0)", "valence_spin_splitting_meV": 0, "valence_spin_splitting_coefficient_α_eV_Å": 0, "conduction_spin_splitting_meV": 0, "conduction_spin_splitting_coefficient_α_eV_Å": 0}, "structure": {"cell": {"a": 5.134, "b": 5.204, "c": 5.313, "alpha": 89.89, "beta": 80.57, "gamma": 89.85}, "sites": [["Hf", "2i", 0.223, 0.4588, 0.2084], ["Zr", "2i", 0.2246, 0.0427, 0.7095], ["O", "2i", 0.0505, 0.7553, 0.9783], ["O", "2i", 0.052, 0.7404, 0.4781], ["O", "2i", 0.429, 0.1673, 0.3436], ["O", "2i", 0.4319, 0.3343, 0.8448]], "relaxed_in": "r²SCAN", "starting_structure": "an ordered model of a disordered alloy, made by putting other elements into a structure from the Materials Project or the Crystallography Open Database and relaxing it with the learned potential PET-OMat"}, "ground_state": {"method": "r²SCAN", "program": "dft", "energy_above_hull_meV_per_atom": 0, "magnetic_order": "none"}, "notes_on_the_results": {"notes": ["Without the coupling, neither edge is a threefold level that lies clear of the other bands, so no split-off energy is given."]}, "run_times": {"this_property": ["r²SCAN+SOC single point with band energies (12 atoms, 72 k-points, with a search for the band edges over many further k-points): 11 s on 16 vCPUs (AMD EPYC)."]}}